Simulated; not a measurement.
{"formula": "TiO2", "space_group": "P2_1/c", "property": "doping limits", "method": {"name": "r²SCAN supercells of the charged native defects, at one k-point, corrected for their size, and set against HSE06's band edges", "program": "VASP 6.6.1, with our DFT code for the band edges and the permittivity, and pydefect 0.10.1 for the correction", "known_error": "Where two crystals' limits differed by 0.75 eV or more, the one with the lower value had reached the higher measured carrier density in 26 of 26 p-type pairs, mostly against three oxides, and 36 of 47 n-type ones, and in wide gaps the limits can be too hopeful by 0.7 eV or more."}, "notes": ["The limits are from vacancies of Ti and O; interstitial Ti and O; the antisites O on Ti and Ti on O. Net charges are in brackets, with any spin. With its electrons paired, each is taken at its usual charges, or, if it has none, at growing charges of both signs, up to one that is too great for it, and beyond 4 only as far as its ions' full charges lead. Unpaired electrons are tried where one of those states has a level for them. A listed state needn't be the defect's stable one anywhere in the gap, and at a high charge may include carriers that the host traps beside it. The supercell has 96 atoms, and its images lie 10.1 Å apart. There, at one mean-value k-point, away from Γ, VASP relaxed 44 defect structures with PBEsol, and then, with r²SCAN, each defect's best at each charge that it held. A relaxation stops, often at its first step in the second functional, once it is predicted to gain under 4 meV more in the first or 8 meV in the second, and that gain is counted. One that runs out of steps may have up to 50 meV left. The size correction (after Kumagai and Oba) uses a static permittivity of 21 to 30 by axis.", "A limit is the Fermi level at which the first of these native defects costs nothing, and says nothing of whether a dopant dissolves or is shallow.", "Aligned by the mean electrostatic potential, HSE06's valence-band top lies 0.60 eV below r²SCAN's, and its conduction-band bottom 0.56 eV above r²SCAN's, whose gap is 2.68 eV with the supercell's settings. HSE06 can make a gap this wide too narrow, and both limits too hopeful. In our tests the limits were up to 0.7 eV too hopeful in main-group oxides and nitrides, and the gaps fell shortest in salts, while those of titanates and a tantalate were about right. The chemical potentials are bounded by the crystal's competing phases, calculated in our DFT code with r²SCAN at 0 K, and by O₂ at 1000 K and 1 bar, with free energies from CODATA and the NIST-JANAF tables. Any lower form of its own formula is ignored.", "The remaining notes are on the crystal's structure and ground state.", "The gap in r²SCAN is typically 20 to 30% too narrow, by our tests."], "structure": {"cell": {"a": 4.804, "b": 4.866, "c": 5.04, "beta": 99.87}, "sites": [["Ti", "4e", 0.223, 0.0545, 0.2855], ["O", "4e", 0.0537, 0.742, 0.5366], ["O", "4e", 0.4365, 0.1777, 0.6477]], "relaxed_in": "r²SCAN", "starting_structure": "a calculated one from the Materials Project"}, "values": {"host_band_gap_eV": 3.84, "p_type_limit_above_valence_band_eV": 1.19, "n_type_limit_below_conduction_band_eV": -0.1, "growth_for_these_limits": "the best for each doping"}, "ground_state": {"method": "r²SCAN", "program": "our DFT code", "energy_above_hull_meV_per_atom": 41, "magnetic_order": "none"}, "notes_on_the_results": {"notes": ["p-type limit: 1.19 eV, counted from the valence-band top into the gap. With the Fermi level there, the O vacancy (2+) costs nothing. This is in the growth that favours p-type doping most, with chemical potentials, counted from the elements at 0 K, of −7.66 eV for Ti and −1.10 eV for O, in equilibrium with O₂ gas at 1000 K and 1 bar.", "In that growth, with the Fermi level at the valence-band top, the formation energies, in the order in which the donors would pin it, are −2.38 eV for the O vacancy (2+), −5.51 eV for Ti on O (6+), −3.25 eV for interstitial Ti (4+), −3.18 eV for Ti on O (5+, spin 1/2), −1.15 eV for interstitial Ti (3+, spin 1/2), −0.66 eV for Ti on O (4+), 0.50 eV for the O vacancy (+, spin 1/2), 2.63 eV for Ti on O (3+, spin 1/2), 5.28 eV for Ti on O (2+, spin 1) and 8.23 eV for Ti on O (+, spin 1/2). Around the O vacancy (2+), its 3 nearest Ti (at first 1.86 to 2.03 Å away) move about 0.2 Å outwards.", "n-type limit: −0.10 eV, counted from the conduction-band bottom into the gap, and so inside the band. Only with the Fermi level there would the Ti vacancy (4−) cost nothing. In a gap this wide, the error in that edge leaves it open whether n-type doping is hindered. This is in the growth that favours n-type doping most, with chemical potentials, counted from the elements at 0 K, of −3.85 eV for Ti and −3.00 eV for O, in equilibrium with solid Ti₉O₁₇ from the Materials Project.", "In that growth, with the Fermi level at the conduction-band bottom, the formation energies, in the order in which the acceptors would pin it, are 0.38 eV for the Ti vacancy (4−), 1.97 eV for interstitial O (2−), 3.81 eV for the Ti vacancy (3−, spin 1/2), 5.30 eV for O on Ti (4−), 7.09 eV for O on Ti (3−, spin 1/2), 4.08 eV for interstitial O (−, spin 1/2), 8.19 eV for O on Ti (2−) and 10.59 eV for O on Ti (−, spin 1/2). Around the Ti vacancy (4−), its 7 nearest O (at first 1.86 to 2.22 Å away) move about 0.15 Å outwards.", "O on Ti (2+) and O on Ti (+) are left out, since each doesn't hold that charge here, and takes electrons from the valence band or from distant atoms. O on Ti (6−), O on Ti (5−), Ti on O (2−) and Ti on O (−) are left out, since each doesn't hold that charge here, and gives electrons to the conduction band or to distant atoms. Whether a defect holds a charge was tested only in PBEsol or r²SCAN, so a state that is left out might be held with the Fermi level between r²SCAN's band edge and HSE06's. The n-type limit lies beyond r²SCAN's own band edge, so such a state could pin the Fermi level sooner. A hole or an electron in a wide orbital that is made of a band's own states is taken to move with that band's edge from r²SCAN to HSE06. The formation energies above include that change, which is 0.60 eV for the Ti vacancy (3−, spin 1/2).", "The remaining notes are on the crystal's structure and ground state.", "The crystal lies 41 meV per atom above another structure of this formula, a measured one (COD 7206075) in space group I4_1/amd.", "Another structure of this formula, a measured one (COD 9001681) in space group P4_2/mnm, lies 27 meV per atom below the crystal."]}, "run_times": {"this_property": ["Our DFT code, r²SCAN single point (12 atoms, 90 k-points): 7 s on 4 vCPUs (AMD EPYC).", "Our DFT code, HSE06 single point with band energies (12 atoms, 90 k-points, bands at 5 k-points): 59 s on 16 vCPUs (AMD EPYC).", "Our DFT code, r²SCAN single point with band energies (12 atoms, 160 k-points, bands at 4 k-points): 10 s on 4 vCPUs (AMD EPYC).", "Our DFT code, r²SCAN DFPT Γ-point phonons, permittivity and Born charges with their ground state (12 atoms, 126 k-points, further k-points of its own for the field's response): 22 s on 16 vCPUs (AMD EPYC).", "pydefect, finite-size charge corrections, 64 runs: 2 to 3 s each on 4 vCPUs, summing to 2.5 min.", "Its runs, timed or not, include those on the perfect crystal, and any on an element, but not those behind its hull of competing phases."]}}